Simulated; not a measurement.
{"property": "migration barrier of a dopant or an impurity", "host": "WS2", "host_structure": "bulk 2H", "guest": "Ga", "defect": "interstitial Ga", "charge": 1, "unpaired_electrons": 0, "choice_of_charge": "A rough first look in r²SCAN tried the charges +3 and +1. This one was taken as the lowest of those over part of the gap. It needn't be the stable one at a given Fermi level.", "definition": "The highest point of the lowest path that was found on which the guest can travel without end in at least one direction, counted from the defect's lowest form (a form is a relaxed local minimum), at a fixed charge and spin. As for diffusion in equilibrium, the path needn't pass through that form, though a guest that starts there has to get out of it first. The guest may take a host atom's site while that atom stays beside it (within 3.3 Å for the lowest form, unless the path has a lower one, and about 4.7 Å on the way, or 0.3 Å more in the larger cell). It leaves out the energy to form the defect, and any trapping at others.", "method": "Plane-wave PAW DFT in our DFT code, on the host's measured lattice (Schutte et al., 1987, doi:10.1016/0022-4596(87)90057-0), with the supercell fixed and all atoms free, but for one far atom in each layer, whose two coordinates along the layer were fixed to keep the layers in register. Forms were relaxed from many starts and joined by climbing-image elastic bands, in r²SCAN at 420 eV, in 72 sites with one mean-value k-point. The search then went on from its low forms and hops in 192 sites with one mean-value k-point. In all it took 61 relaxations and 26 bands in r²SCAN. r²SCAN's barrier is from single points on the deciding structures, at 520 eV with 2×2×2 k-points. HSE06's adds to each of those the change from r²SCAN to HSE06 in the 72-site cell, where both relaxed the forms and the bands. HSE06 had no search of its own. The barrier has no spin polarisation. Single points at 420 eV, with the searches' k-points, then tested the lowest form and the highest saddle against r²SCAN's triplet and, if that lay under 2.5 eV above, against a start with opposite spins. Warnings about magnetism can come from those. A charged cell has a uniform background, and no correction, which would nearly cancel in a barrier. There is no zero-point, thermal, spin–orbit or added dispersion term.", "known_errors": "Against measured barriers of interstitials, r²SCAN missed 13 in covalent semiconductors, mostly silicon, by 0.11 eV on average (at worst 0.75 too low); 5 of H, Li and He in TiO₂, SnO₂ and In₂O₃ by 0.42 eV on average (at worst 1.15 too low); and 10 loosely measured ones, most in nitrides, by 0.43 eV on average (at worst 1.15 too low). HSE06 did about as well. None was of a halogen or in HfO₂, ZrO₂ or Al₂O₃, and a measured barrier can include trapping or be along a harder direction. The search can miss a lower form or path. A second one, with other random starts and twice the effort, moved 3 of 97 barriers by over 0.1 eV. VASP, on the same structures, came within 0.02 eV of 18 r²SCAN barriers of closed-shell defects in hosts with a gap, on average, and 0.11 at worst.", "doubts": ["Some of these results are doubtful; see the notes after them."], "migration_barrier_eV": {"r2SCAN": 1.44, "HSE06": 1.44}, "r2SCAN_barrier_is_for_travel": "within the (0 0 1) plane", "directions": {"about": "These are r²SCAN's as relaxed, and those by extent count from form A. Directions and planes are in the conventional cell, and stand for their equivalents, which together may span more dimensions than one path does. All but the lowest had a lighter search, and so are upper bounds.", "r2SCAN_barriers_by_extent_of_travel_eV": {"within the (0 0 1) plane": 1.44}}, "path": {"about": "Structures and energies here are r²SCAN's as relaxed, before the final single points, and energies count from form A. A letter stands for all of a form's copies by symmetry, and a hop may be taken either way. Up to five of the lowest forms are listed, with those on the path. Other atoms than those named may lie well off their sites.", "forms": {"A": {"r2SCAN_energy_eV": 0.0, "is": "Ga between the sites. Nearest to the guest are 6 S at 2.47 to 2.48 Å."}, "B": {"r2SCAN_energy_eV": 2.18, "is": "Ga between the sites. Nearest to the guest are 4 S at 2.14 to 2.39 Å and 1 W at 2.55 Å."}, "C": {"r2SCAN_energy_eV": 6.8, "is": "Ga 0.8 Å from a site of W, with a displaced W atom 2.3 Å from it. Nearest to the guest are 2 S at 2.21 Å, 2 W at 2.30 to 2.46 Å and 2 S at 2.73 Å."}}, "hops": [{"hop": 1, "between": ["A", "A"], "largest_moves": "Ga by 3.2 Å", "r2SCAN_energies_along_it_eV": [0.0, 0.11, 0.71, 1.33, 1.44, 1.3, 0.7, 0.09, 0.0], "is_the_highest": true}], "a_sequence_of_hops_that_repeats": [1], "at_the_highest_saddle": "Nearest to the guest are 4 S at 2.27 to 2.40 Å."}, "r2SCAN_as_relaxed_by_sites_in_the_supercell_eV": {"72": 1.59, "192": 1.44, "72, for the larger cell's form and saddle": 1.59}, "structures": {"about": "The cells are the host's measured ones. The atoms are those within 4.5 Å of the guest, in Å from it, as r²SCAN relaxed them. The saddle needn't lie beside the lowest form.", "space_group": "P6_3/mmc (194)", "conventional_cell_ang": [[3.153, 0.0, 0.0], [-1.577, 2.731, 0.0], [0.0, 0.0, 12.323]], "supercell_ang": [[12.612, 0.0, 0.0], [-6.306, 10.922, 0.0], [0.0, 0.0, 24.646]], "lowest_form": ["Ga 0.00 0.00 0.00", "S 0.00 1.86 1.64", "S 1.61 0.93 -1.64", "S -1.61 -0.93 1.64", "S 0.00 -1.86 -1.64", "S 1.61 -0.93 1.64", "S -1.61 0.93 -1.64", "W -1.58 0.92 3.18", "W 0.00 -1.83 3.18", "W 1.58 -0.92 -3.18", "W 0.00 1.83 -3.18", "W 1.59 0.91 3.18", "W -1.59 -0.92 -3.18", "S 3.15 -1.82 -1.59", "S 3.15 1.82 1.59", "S -3.15 1.82 1.59", "S -3.15 -1.82 -1.59", "S 0.00 3.64 -1.59", "S 0.00 -3.64 1.59"], "highest_saddle": ["Ga 0.00 0.00 0.00", "S 0.15 0.09 -2.26", "S -1.55 -0.89 1.52", "S 1.69 -0.86 1.47", "S 0.09 1.89 1.47", "W 0.08 0.05 3.07", "S -1.44 -2.62 -1.92", "S -2.99 0.07 -1.92", "S 1.69 -2.62 -1.93", "S -1.43 2.77 -1.93", "S 3.24 0.07 -1.93", "S 1.68 2.78 -1.93", "S 0.08 -3.58 1.41", "S -3.06 1.87 1.41", "W -1.48 -0.85 -3.58", "S 3.25 1.88 1.40", "W 1.75 -0.86 -3.60", "W 0.13 1.95 -3.60", "W -1.49 -2.71 3.03", "W -3.09 0.07 3.03", "W 1.66 -2.69 3.00", "W -1.50 2.79 2.99", "W 3.26 0.07 3.00", "W 1.69 2.79 3.00"]}, "notes_on_the_results": {"doubts": ["r²SCAN's barrier changed by -0.15 eV from the smaller supercell to the larger, so it may not be converged in the cell's size. The larger has twice as many layers but is only 15% wider, so the guest is hardly more dilute along them."]}, "warnings_in_any_run_including_those_set_aside": {"cutoff_below_recommended": "The cutoff of 420 eV is below the recommended 500 eV.", "changed_orbitals": "An atom's p, d or f electrons moved to other orbitals or atoms between two SCF runs.", "neb_electronic_states": "The barrier may be based on energies from two different electronic states.", "neb_end_point": "The last end point has a residual force of 0.0715 eV/Å, so the barrier from this end point is underestimated.", "lost_moment": "An atom or the cell lost its initial magnetic moment."}, "run_times": ["a first look at one charge, with several r²SCAN relaxations side by side, in our DFT code (73 atoms): 251 s on 16 vCPUs (AMD EPYC).", "a stretch of the search, which is many r²SCAN relaxations and elastic bands, in our DFT code, 2 runs (73 to 193 atoms): 3,529 to 3,920 s each on 16 vCPUs (AMD EPYC).", "r²SCAN single point, in our DFT code, 2 runs (73 atoms): 18 to 20 s each on 16 vCPUs (AMD EPYC).", "r²SCAN single point, at the higher cutoff and on the finer mesh, in our DFT code, 2 runs (193 atoms): 249 to 256 s each on 16 vCPUs (AMD EPYC).", "relaxations in r²SCAN and then in HSE06, in our DFT code (73 atoms): 75 s on 16 vCPUs (AMD EPYC).", "elastic bands in r²SCAN and then in HSE06, with their ends' relaxations, in our DFT code (73 atoms): 565 s on 16 vCPUs (AMD EPYC).", "HSE06 single point, in our DFT code (73 atoms): 58 s on 16 vCPUs (AMD EPYC).", "r²SCAN single points that test a closed shell against spin-polarised states, in our DFT code (193 atoms): 512 s on 16 vCPUs (AMD EPYC).", "r²SCAN and HSE06 single points that test a closed shell against spin-polarised states, in our DFT code, 2 runs (73 atoms): 362 to 425 s each on 16 vCPUs (AMD EPYC)."]}